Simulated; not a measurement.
{"formula": "LaCrO3", "space_group": "R-3c", "property": "band gap", "method": {"name": "HSE06, without phonons or spin–orbit coupling", "program": "dft", "known_error": "In our tests on 44 magnetic insulators of 3d metals, HSE06 missed the measured gap, mostly an edge of absorption, by 0.7 eV on average, and was usually too wide."}, "notes": ["HSE06's band edges were sought on its k-mesh, at points where the ground state's bands lie at or near their edges, and where its own levels pointed to a narrower gap. So a place that symmetry doesn't fix is usually taken from those bands, and is only rough.", "Excitations within a partly filled d shell can absorb light far below this gap.", "Coordinates of k are in the reciprocal axes of the conventional cell.", "The remaining notes are on the crystal's structure and ground state.", "r²SCAN+U can choose the wrong magnetic order, or give one to a crystal that really has none."], "values": {"band_gap_eV": 4.47, "gap_type": "indirect, but nearly direct", "valence_top_at": "zone-boundary point k = (0, 0.5, 1)", "conduction_bottom_at": "near k = (0, 0.25, 0.5)", "least_direct_gap_eV": 4.49, "least_direct_gap_at": "zone-boundary point k = (0, 0.5, 1)", "sizes_of_the_largest_moments_within_atomic_spheres_μB": {"Cr": 2.4}}, "measured": ["Measured on LaCrO3 (Pnma): band gap 3.21 eV (powder).", "Measured on LaCrO3 (orthorhombic, Pnma): optical gap 3.4 eV (optical measurement).", "Measured on LaCrO3 (Pnma): ordered moment 2.8 μB (powder, for Cr, neutron diffraction).", "Measured on LaCrO3 (Pnma): ordered moment 2.49 μB (powder, for Cr, neutron diffraction)."], "structure": {"cell": {"a": 5.534, "c": 13.298}, "sites": [["La", "6a", 0, 0, 0.25], ["Cr", "6b", 0, 0, 0], ["O", "18e", 0.438, 0, 0.25]], "relaxed_in": "r²SCAN+U (U = 1 eV on Cr)", "starting_structure": "a calculated one from the Materials Project"}, "ground_state": {"method": "r²SCAN+U", "program": "dft", "energy_above_hull_meV_per_atom": 0, "band_gap_eV": 2.96, "magnetic_order": "antiferromagnetic"}, "run_times": {"this_property": ["HSE06 single point with band energies (10 atoms, 4×4×4 k-mesh, bands at 1 k-point, spin-polarised): 16 s on 16 vCPUs (AMD EPYC)."]}}